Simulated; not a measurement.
{"series": "A free film of a compound in the phase monoclinic (P2₁/c) with (010) faces, 6 layers of cations thick, at its crystal's own lattice, with 2 × (HF taken up) on each face of the cell", "what_changes": "the compound", "about": "These values are gathered from the members' own records, and the series may have further members that aren't given here. A pair of members is compared in the methods that have both. The methods disagree on it if two put it in opposite orders, each by more than any stated margin, and it's otherwise too close to tell if one is within that margin. Signs are counted likewise. A percentage is null where the mean size is within the margin. Agreement between methods doesn't show that they're right.", "quantities": [{"quantity": "the mean surface energy of its two faces, against free HF at 0 K, in J/m²", "methods_and_checks": ["Single points, in VASP unless another code is named, on r²SCAN+rVV10 structures that the learned potential PET-MAD searched, at 0 K with static nuclei. One-shot HSE06 is HSE06's energy and levels on r²SCAN+rVV10's orbitals, without self-consistency. It hasn't been checked against measurements. A search with twice the effort, from another seed, found a lower form, by over 0.02 J/m², in 3 of 34 films with an ending or moved ions that keep their phase. The largest gain was 0.09 J/m², or 8% of their mean surface energy. The records give the forms so found, but a film with no such start may have missed as much."], "members": [{"member": "HfO2", "r²SCAN+rVV10": -0.878, "r²SCAN": -0.968, "PBEsol": -0.878, "LDA": -1.131, "one-shot HSE06": -0.845, "HSE06": -0.849}, {"member": "ZrO2", "r²SCAN+rVV10": -0.847, "r²SCAN": -0.928, "PBEsol": -0.844, "LDA": -1.086, "one-shot HSE06": -0.821, "HSE06": -0.826}, {"member": "Hf0.5Zr0.5O2", "r²SCAN+rVV10": -0.863, "r²SCAN": -0.949, "PBEsol": -0.861, "LDA": -1.108, "one-shot HSE06": -0.833, "HSE06": -0.838}], "agreement": {"margin": 0.02, "all methods": {"on_each_member's_sign": {"agree": 3, "disagree": 0}, "on_each_pair's_order": {"agree": 1, "disagree": 0, "too_close_to_tell": 2}}, "r²SCAN against r²SCAN+rVV10": {"on_each_member's_sign": {"agree": 3, "disagree": 0}, "on_each_pair's_order": {"agree": 1, "disagree": 0, "too_close_to_tell": 2}, "mean_difference": -0.0857, "mean_absolute_difference_as_percent_of_the_mean_size": 9.9, "mean_absolute_difference_in_changes_between_members_as_percent_of_their_mean_size": 29.0}, "PBEsol against r²SCAN+rVV10": {"on_each_member's_sign": {"agree": 3, "disagree": 0}, "on_each_pair's_order": {"agree": 1, "disagree": 0, "too_close_to_tell": 2}, "mean_difference": 0.00167, "mean_absolute_difference_as_percent_of_the_mean_size": 0.2, "mean_absolute_difference_in_changes_between_members_as_percent_of_their_mean_size": 9.7}, "LDA against r²SCAN+rVV10": {"on_each_member's_sign": {"agree": 3, "disagree": 0}, "on_each_pair's_order": {"agree": 1, "disagree": 0, "too_close_to_tell": 2}, "mean_difference": -0.246, "mean_absolute_difference_as_percent_of_the_mean_size": 28.5, "mean_absolute_difference_in_changes_between_members_as_percent_of_their_mean_size": 45.2}, "one-shot HSE06 against r²SCAN+rVV10": {"on_each_member's_sign": {"agree": 3, "disagree": 0}, "on_each_pair's_order": {"agree": 1, "disagree": 0, "too_close_to_tell": 2}, "mean_difference": 0.0297, "mean_absolute_difference_as_percent_of_the_mean_size": 3.4, "mean_absolute_difference_in_changes_between_members_as_percent_of_their_mean_size": 22.6}, "HSE06 against r²SCAN+rVV10": {"on_each_member's_sign": {"agree": 3, "disagree": 0}, "on_each_pair's_order": {"agree": 1, "disagree": 0, "too_close_to_tell": 2}, "mean_difference": 0.025, "mean_absolute_difference_as_percent_of_the_mean_size": 2.9, "mean_absolute_difference_in_changes_between_members_as_percent_of_their_mean_size": 25.8}}}, {"quantity": "the film's energy over the compound's usual crystal, against free HF at 0 K, in meV per cation", "methods_and_checks": ["Single points, in VASP unless another code is named, on r²SCAN+rVV10 structures that the learned potential PET-MAD searched, at 0 K with static nuclei. One-shot HSE06 is HSE06's energy and levels on r²SCAN+rVV10's orbitals, without self-consistency. It hasn't been checked against measurements. A search with twice the effort, from another seed, found a lower form, by over 0.02 J/m², in 3 of 34 films with an ending or moved ions that keep their phase. The largest gain was 0.09 J/m², or 8% of their mean surface energy. The records give the forms so found, but a film with no such start may have missed as much."], "members": [{"member": "HfO2", "r²SCAN+rVV10": -240.7, "r²SCAN": -265.3, "PBEsol": -240.7, "LDA": -309.9, "one-shot HSE06": -231.6, "HSE06": -232.8}, {"member": "ZrO2", "r²SCAN+rVV10": -236.2, "r²SCAN": -258.6, "PBEsol": -235.2, "LDA": -302.9, "one-shot HSE06": -228.9, "HSE06": -230.3}, {"member": "Hf0.5Zr0.5O2", "r²SCAN+rVV10": -238.6, "r²SCAN": -262.1, "PBEsol": -237.8, "LDA": -306.0, "one-shot HSE06": -230.3, "HSE06": -231.5}], "agreement": {"margin": 3.0, "all methods": {"on_each_member's_sign": {"agree": 3, "disagree": 0}, "on_each_pair's_order": {"agree": 0, "disagree": 0, "too_close_to_tell": 3}}, "r²SCAN against r²SCAN+rVV10": {"on_each_member's_sign": {"agree": 3, "disagree": 0}, "on_each_pair's_order": {"agree": 1, "disagree": 0, "too_close_to_tell": 2}, "mean_difference": -23.5, "mean_absolute_difference_as_percent_of_the_mean_size": 9.9, "mean_absolute_difference_in_changes_between_members_as_percent_of_their_mean_size": null}, "PBEsol against r²SCAN+rVV10": {"on_each_member's_sign": {"agree": 3, "disagree": 0}, "on_each_pair's_order": {"agree": 1, "disagree": 0, "too_close_to_tell": 2}, "mean_difference": 0.6, "mean_absolute_difference_as_percent_of_the_mean_size": 0.3, "mean_absolute_difference_in_changes_between_members_as_percent_of_their_mean_size": null}, "LDA against r²SCAN+rVV10": {"on_each_member's_sign": {"agree": 3, "disagree": 0}, "on_each_pair's_order": {"agree": 1, "disagree": 0, "too_close_to_tell": 2}, "mean_difference": -67.8, "mean_absolute_difference_as_percent_of_the_mean_size": 28.4, "mean_absolute_difference_in_changes_between_members_as_percent_of_their_mean_size": null}, "one-shot HSE06 against r²SCAN+rVV10": {"on_each_member's_sign": {"agree": 3, "disagree": 0}, "on_each_pair's_order": {"agree": 0, "disagree": 0, "too_close_to_tell": 3}, "mean_difference": 8.23, "mean_absolute_difference_as_percent_of_the_mean_size": 3.5, "mean_absolute_difference_in_changes_between_members_as_percent_of_their_mean_size": null}, "HSE06 against r²SCAN+rVV10": {"on_each_member's_sign": {"agree": 3, "disagree": 0}, "on_each_pair's_order": {"agree": 0, "disagree": 0, "too_close_to_tell": 3}, "mean_difference": 6.97, "mean_absolute_difference_as_percent_of_the_mean_size": 2.9, "mean_absolute_difference_in_changes_between_members_as_percent_of_their_mean_size": null}}}, {"quantity": "the film's gap, in eV", "methods_and_checks": ["Single points, in VASP unless another code is named, on r²SCAN+rVV10 structures that the learned potential PET-MAD searched, at 0 K with static nuclei. One-shot HSE06 is HSE06's energy and levels on r²SCAN+rVV10's orbitals, without self-consistency. The crystals' ionisation energies in HSE06, one-shot or self-consistent, against 9 from photoemission on oxides and GaN: 7% off on average (our mark is 10%), and 3 are too large in size; the changes between them are 71% off (mark 50%), and 24 of 27 go the right way. This missed our marks. A search with twice the effort, from another seed, found a lower form, by over 0.02 J/m², in 3 of 34 films with an ending or moved ions that keep their phase. The largest gain was 0.09 J/m², or 8% of their mean surface energy. The records give the forms so found, but a film with no such start may have missed as much. With hydrogen on the faces, the levels depend on which of several nearly tied arrangements is lowest. In 33 of our first 94 watered films with several forms, those within 0.1 eV of each other differed by over 0.5 eV in the vacuum's step, and by up to 1.9 eV, or 30% of an ionisation energy. One-shot gaps are wider than self-consistent ones by 10% in TiO2, 32% in CeO2, and within 5% of them in our other compounds that had both."], "members": [{"member": "HfO2", "r²SCAN+rVV10": 4.74, "one-shot HSE06": 5.95, "HSE06": 5.85}, {"member": "ZrO2", "r²SCAN+rVV10": 4.31, "one-shot HSE06": 5.49, "HSE06": 5.4}, {"member": "Hf0.5Zr0.5O2", "r²SCAN+rVV10": 4.44, "one-shot HSE06": 5.63, "HSE06": 5.53}], "agreement": {"margin": 0.05, "all methods": {"on_each_member's_sign": {"agree": 3, "disagree": 0}, "on_each_pair's_order": {"agree": 3, "disagree": 0}}, "one-shot HSE06 against r²SCAN+rVV10": {"on_each_member's_sign": {"agree": 3, "disagree": 0}, "on_each_pair's_order": {"agree": 3, "disagree": 0}, "mean_difference": 1.19, "mean_absolute_difference_as_percent_of_the_mean_size": 26.5, "mean_absolute_difference_in_changes_between_members_as_percent_of_their_mean_size": 7.0}, "HSE06 against r²SCAN+rVV10": {"on_each_member's_sign": {"agree": 3, "disagree": 0}, "on_each_pair's_order": {"agree": 3, "disagree": 0}, "mean_difference": 1.1, "mean_absolute_difference_as_percent_of_the_mean_size": 24.4, "mean_absolute_difference_in_changes_between_members_as_percent_of_their_mean_size": 4.7}}}, {"quantity": "the crystal's ionisation energy through the film's faces, as their mean, in eV", "methods_and_checks": ["Single points, in VASP unless another code is named, on r²SCAN+rVV10 structures that the learned potential PET-MAD searched, at 0 K with static nuclei. One-shot HSE06 is HSE06's energy and levels on r²SCAN+rVV10's orbitals, without self-consistency. The crystals' ionisation energies in HSE06, one-shot or self-consistent, against 9 from photoemission on oxides and GaN: 7% off on average (our mark is 10%), and 3 are too large in size; the changes between them are 71% off (mark 50%), and 24 of 27 go the right way. This missed our marks. A search with twice the effort, from another seed, found a lower form, by over 0.02 J/m², in 3 of 34 films with an ending or moved ions that keep their phase. The largest gain was 0.09 J/m², or 8% of their mean surface energy. The records give the forms so found, but a film with no such start may have missed as much. With hydrogen on the faces, the levels depend on which of several nearly tied arrangements is lowest. In 33 of our first 94 watered films with several forms, those within 0.1 eV of each other differed by over 0.5 eV in the vacuum's step, and by up to 1.9 eV, or 30% of an ionisation energy. One-shot gaps are wider than self-consistent ones by 10% in TiO2, 32% in CeO2, and within 5% of them in our other compounds that had both."], "members": [{"member": "HfO2", "r²SCAN+rVV10": 7.55, "one-shot HSE06": 8.29, "HSE06": 8.34}, {"member": "ZrO2", "r²SCAN+rVV10": 7.61, "one-shot HSE06": 8.34, "HSE06": 8.38}, {"member": "Hf0.5Zr0.5O2", "r²SCAN+rVV10": 7.58, "one-shot HSE06": 8.31, "HSE06": 8.36}], "agreement": {"margin": 0.05, "all methods": {"on_each_member's_sign": {"agree": 3, "disagree": 0}, "on_each_pair's_order": {"agree": 0, "disagree": 0, "too_close_to_tell": 3}}, "one-shot HSE06 against r²SCAN+rVV10": {"on_each_member's_sign": {"agree": 3, "disagree": 0}, "on_each_pair's_order": {"agree": 0, "disagree": 0, "too_close_to_tell": 3}, "mean_difference": 0.733, "mean_absolute_difference_as_percent_of_the_mean_size": 9.7, "mean_absolute_difference_in_changes_between_members_as_percent_of_their_mean_size": null}, "HSE06 against r²SCAN+rVV10": {"on_each_member's_sign": {"agree": 3, "disagree": 0}, "on_each_pair's_order": {"agree": 0, "disagree": 0, "too_close_to_tell": 3}, "mean_difference": 0.78, "mean_absolute_difference_as_percent_of_the_mean_size": 10.3, "mean_absolute_difference_in_changes_between_members_as_percent_of_their_mean_size": null}}}, {"quantity": "the energy of the change from the bare film, against free HF at 0 K, in eV for each (HF taken up)", "methods_and_checks": ["Single points, in VASP unless another code is named, on r²SCAN+rVV10 structures that the learned potential PET-MAD searched, at 0 K with static nuclei. One-shot HSE06 is HSE06's energy and levels on r²SCAN+rVV10's orbitals, without self-consistency. It hasn't been checked against measurements. A search with twice the effort, from another seed, found a lower form, by over 0.02 J/m², in 3 of 34 films with an ending or moved ions that keep their phase. The largest gain was 0.09 J/m², or 8% of their mean surface energy. The records give the forms so found, but a film with no such start may have missed as much."], "members": [{"member": "HfO2", "r²SCAN+rVV10": -2.199, "r²SCAN": -2.081, "PBEsol": -1.937, "LDA": -2.355, "one-shot HSE06": -1.873, "HSE06": -1.875}, {"member": "ZrO2", "r²SCAN+rVV10": -2.048, "r²SCAN": -1.937, "PBEsol": -1.819, "LDA": -2.23, "one-shot HSE06": -1.77, "HSE06": -1.775}, {"member": "Hf0.5Zr0.5O2", "r²SCAN+rVV10": -2.115, "r²SCAN": -2.0, "PBEsol": -1.871, "LDA": -2.284, "one-shot HSE06": -1.815, "HSE06": -1.818}], "agreement": {"margin": 0.03, "all methods": {"on_each_member's_sign": {"agree": 3, "disagree": 0}, "on_each_pair's_order": {"agree": 3, "disagree": 0}}, "r²SCAN against r²SCAN+rVV10": {"on_each_member's_sign": {"agree": 3, "disagree": 0}, "on_each_pair's_order": {"agree": 3, "disagree": 0}, "mean_difference": 0.115, "mean_absolute_difference_as_percent_of_the_mean_size": 5.4, "mean_absolute_difference_in_changes_between_members_as_percent_of_their_mean_size": 4.6}, "PBEsol against r²SCAN+rVV10": {"on_each_member's_sign": {"agree": 3, "disagree": 0}, "on_each_pair's_order": {"agree": 3, "disagree": 0}, "mean_difference": 0.245, "mean_absolute_difference_as_percent_of_the_mean_size": 11.6, "mean_absolute_difference_in_changes_between_members_as_percent_of_their_mean_size": 21.9}, "LDA against r²SCAN+rVV10": {"on_each_member's_sign": {"agree": 3, "disagree": 0}, "on_each_pair's_order": {"agree": 3, "disagree": 0}, "mean_difference": -0.169, "mean_absolute_difference_as_percent_of_the_mean_size": 8.0, "mean_absolute_difference_in_changes_between_members_as_percent_of_their_mean_size": 17.2}, "one-shot HSE06 against r²SCAN+rVV10": {"on_each_member's_sign": {"agree": 3, "disagree": 0}, "on_each_pair's_order": {"agree": 3, "disagree": 0}, "mean_difference": 0.301, "mean_absolute_difference_as_percent_of_the_mean_size": 14.2, "mean_absolute_difference_in_changes_between_members_as_percent_of_their_mean_size": 31.8}, "HSE06 against r²SCAN+rVV10": {"on_each_member's_sign": {"agree": 3, "disagree": 0}, "on_each_pair's_order": {"agree": 3, "disagree": 0}, "mean_difference": 0.298, "mean_absolute_difference_as_percent_of_the_mean_size": 14.1, "mean_absolute_difference_in_changes_between_members_as_percent_of_their_mean_size": 33.8}}}, {"quantity": "the mean surface stress, in N/m", "methods_and_checks": ["Single points, in VASP unless another code is named, on r²SCAN+rVV10 structures that the learned potential PET-MAD searched, at 0 K with static nuclei. One-shot HSE06 is HSE06's energy and levels on r²SCAN+rVV10's orbitals, without self-consistency. It hasn't been checked against measurements. A search with twice the effort, from another seed, found a lower form, by over 0.02 J/m², in 3 of 34 films with an ending or moved ions that keep their phase. The largest gain was 0.09 J/m², or 8% of their mean surface energy. The records give the forms so found, but a film with no such start may have missed as much."], "members": [{"member": "HfO2", "r²SCAN+rVV10": -1.18}, {"member": "ZrO2", "r²SCAN+rVV10": -1.04}, {"member": "Hf0.5Zr0.5O2", "r²SCAN+rVV10": -1.1}]}]}